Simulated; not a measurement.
{"formula": "K2LaUS4", "space_group": "P2/m", "property": "electric field gradients and quadrupole couplings", "method": {"name": "r²SCAN+rVV10", "program": "dft", "known_error": "In our tests on 74 crystals, none a known magnet or with a U, 83 quadrupole couplings lay typically 10% from the measured ones, but small ones can be far off, and in four salts with nearly degenerate d orbitals Fe's Mössbauer splittings were mostly 1.6 to 3 times too large."}, "notes": ["The gradients are for atoms at rest. Vzz is the tensor's principal value of largest size. A coupling is the size of eQVzz/h, for the isotope's tabulated quadrupole moment Q (Stone, IAEA, INDC(NDS)-0833, 2021). A site's number counts its element's sites in the structure's order.", "Spin–orbit coupling is left out, which can move the gradients at and beside U. In our tests it moved some heavy elements' by next to nothing, and Bi's in Bi₂Se₃ by over half.", "The gradients are those of the magnetic state, whose order, uneven filling of the orbitals or slight distortion can give a site a gradient or an asymmetry that the structure's symmetry forbids. Where it makes a site's atoms differ, the largest is given. An NQR line leaves out the hyperfine field of that order, which would split it.", "The remaining notes are on the crystal's structure and ground state.", "A partly filled 5f shell has several states in r²SCAN, and a calculation can end in one that is up to 0.1 eV per atom above the lowest, with another gap and another ranking of the magnetic orders.", "The ground state's moments on uranium are the spins alone, without the orbital moments that spin–orbit coupling brings. The real moments on uranium, and their order, may be quite different, or they may vanish.", "r²SCAN puts the filled 5f levels of uranium too high and the empty ones too low, so the real gap may be much wider than r²SCAN's.", "r²SCAN+rVV10 can choose the wrong magnetic order, or give one to a crystal that really has none."], "caution": "Some of these results are doubtful; see the notes after them.", "values": {"sites": {"K1": {"Vzz_1e21_V_per_m2": -1.17, "asymmetry": 0.11, "isotope": "39K", "quadrupole_coupling_size_MHz": 1.71, "highest_NQR_line_MHz": 0.857}, "K2": {"Vzz_1e21_V_per_m2": -1.34, "asymmetry": 0.17, "isotope": "39K", "quadrupole_coupling_size_MHz": 1.96, "highest_NQR_line_MHz": 0.983}, "La": {"Vzz_1e21_V_per_m2": 6.01, "asymmetry": 0.11, "Vzz_axis": "at 61° to its shortest bond (to S)", "isotope": "139La", "quadrupole_coupling_size_MHz": 29.9, "highest_NQR_line_MHz": 6.41}, "U": {"Vzz_1e21_V_per_m2": null}, "S1": {"Vzz_1e21_V_per_m2": 0.73, "asymmetry": 0.99, "isotope": "33S", "quadrupole_coupling_size_MHz": 1.22, "highest_NQR_line_MHz": 0.701}, "S2": {"Vzz_1e21_V_per_m2": -0.34, "asymmetry": 0.4, "isotope": "33S", "quadrupole_coupling_size_MHz": 0.566, "highest_NQR_line_MHz": 0.29}}}, "structure": {"cell": {"a": 7.292, "b": 4.208, "c": 7.665, "beta": 108.54}, "sites": [["K", "1a", 0, 0, 0], ["K", "1e", 0.5, 0.5, 0], ["La", "1f", 0, 0.5, 0.5], ["U", "1g", 0.5, 0, 0.5], ["S", "2m", 0.2435, 0, 0.7122], ["S", "2n", 0.2704, 0.5, 0.2913]], "relaxed_in": "r²SCAN+rVV10", "starting_structure": "a calculated one from the Alexandria database"}, "ground_state": {"method": "r²SCAN+rVV10", "program": "dft", "energy_above_hull_meV_per_atom": 5, "magnetic_order": "ferromagnetic", "kind_of_order_is_decided_in_this_method": false}, "notes_on_the_results": {"notes": ["In 10²¹ V/m², Vzz comes out as +13.0 (asymmetry 0.40) at U. That isn't given as a value, since the f shell may be partly filled, and this calculation can't be relied on for which of its orbitals are filled.", "Where the asymmetry is near 1, Vzz's sign and axis say little.", "The remaining notes are on the crystal's structure and ground state.", "The magnetic order is undecided, since the lowest states are too close to rank with confidence."]}, "run_times": {"this_property": ["r²SCAN+rVV10 single point with electric field gradients (8 atoms, 1,760 k-points, spin-polarised): 7.8 min on 32 vCPUs (Intel Xeon).", "r²SCAN+rVV10 single point with electric field gradients (8 atoms, 864 k-points, spin-polarised): 8.3 min on 16 vCPUs (Intel Xeon).", "Together these used 6.4 vCPU-hours."]}}